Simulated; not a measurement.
{"formula": "La3Ru3Zn8", "space_group": "Immm", "property": "plasma frequency and Fermi velocity", "method": {"name": "r²SCAN", "program": "The DFT code and BoltzTraP2 26.3.1", "known_error": "In our tests on 28 metals, its plasma frequencies missed the measured ones by 13% in the median and were mostly too high, most of all in the magnets Fe and FeSn, at 1.7 and 2.6 times the measured."}, "notes": ["BoltzTraP2 interpolated the bands from 980 irreducible k-points. The sums over the Fermi surface are at 300 K, without spin–orbit coupling. The plasma frequency is Drude's, unscreened. All electrons are taken to have one mean free path λ, which isn't calculated. Correlations that make electrons heavier are left out."], "values": {"plasma_frequency_eV": 3.24, "rms_fermi_velocity_1e5_m_per_s": 3.93, "resistivity_times_mean_free_path_1e-16_ohm_m2": 19.7, "lowest_plasma_frequency_eV": 2.49, "highest_plasma_frequency_eV": 4.16, "resistivity_times_mean_free_path_along_best_axis_1e-16_ohm_m2": 12.8, "resistivity_times_mean_free_path_along_worst_axis_1e-16_ohm_m2": 29.4}, "structure": {"cell": {"a": 4.33, "b": 9.906, "c": 12.41}, "sites": [["La", "2a", 0, 0, 0], ["La", "4i", 0, 0, 0.3406], ["Ru", "2d", 0.5, 0, 0.5], ["Ru", "4h", 0, 0.2225, 0.5], ["Zn", "8l", 0, 0.2748, 0.1161], ["Zn", "8l", 0, 0.355, 0.3271]], "relaxed_in": "r²SCAN", "starting_structure": "a calculated one from the Alexandria database"}, "ground_state": {"method": "r²SCAN", "program": "dft", "energy_above_hull_meV_per_atom": 72, "magnetic_order": "none"}, "notes_on_the_results": {"notes": ["The plasma frequency is 4.16 eV along a, 2.83 along c and 2.49 along b, with a root mean square of 3.24. On their own k-mesh, these sums have 0.49 states per eV and atom at the Fermi level.", "The resistivity times λ is 12.8 × 10⁻¹⁶ Ω m² along a, 24.9 along c and 29.4 along b, with a harmonic mean of 19.7."]}, "run_times": {"this_property": ["r²SCAN single point with band energies, 7 runs (14 atoms, 160 k-points): from 9 s (bands at 54 k-points) to 84 s (bands at 980 k-points) on 16 vCPUs (AMD EPYC), summing to 3.4 min.", "BoltzTraP2, band interpolation and Boltzmann transport, 4 runs (14 atoms): from 5 s (9 bands, 54 irreducible k-points) to 10 s (10 bands, 980 irreducible k-points) on 4 vCPUs (AMD EPYC), summing to 26 s.", "Together these used 56 vCPU-minutes."]}}